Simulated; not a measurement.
{"formula": "Ba2ZrSe2S2", "space_group": "I4/mmm", "property": "Seebeck coefficient against doping and temperature", "of": {"carriers": "holes"}, "method": {"name": "Boltzmann equation at a constant relaxation time, on r²SCAN's bands with spin–orbit coupling and without rVV10", "program": "The DFT code and BoltzTraP2 26.3.1", "known_error": "In our tests on 18 doped crystals with gaps under 1 eV in r²SCAN, it missed 76 measured coefficients by 24 μV/K in the median, and nine in ten by under 100. Our checks add no k-points between the lines that a note describes, so a value can occasionally be off by several times what they show, above all where many bands cross near an edge, as in a supercell."}, "notes": ["The undoped values hang on the gap, and the coefficient above all on the assumption that electrons and holes have the same relaxation time. At 300 K they hold only for a perfect crystal, since a real one's defects can outnumber so few carriers.", "Each mass is that of one parabolic band with as many holes and the same conductivity or Seebeck coefficient. Those are of the holes alone, and count the undoped crystal's own among them.", "The values without an axis are for grains of all orientations side by side.", "While one sign of carrier conducts, the coefficient depends on how the relaxation time changes with energy, and not on its length. The second set of values has scattering in proportion to the density of states, which in doped crystals missed measurements by more, nearly always falling short, and sometimes had the wrong sign.", "The highest power factor is sought among the dopings of 10¹⁷ to 10²¹ per cm³ that give the coefficient the carriers' own sign, and leave the Fermi level within 0.5 eV of the gap.", "Doping only moves the Fermi level in the static crystal's bands, which is crude at 10²¹ per cm³. Phonon drag and polarons are left out, and whether the crystal can be so doped or so heated isn't calculated."], "caution": "Some of these results are doubtful; see the notes after them.", "structure": {"cell": {"a": 4.973, "c": 16.377}, "sites": [["Ba", "4e", 0, 0, 0.3614], ["Zr", "2a", 0, 0, 0], ["Se", "4e", 0, 0, 0.1654], ["S", "4c", 0, 0.5, 0]], "relaxed_in": "r²SCAN+rVV10", "starting_structure": "a calculated one, made by putting other elements into a structure from the Materials Project or the Crystallography Open Database and relaxing it with the learned potential PET-OMat"}, "values": {"net_doping_per_cm3": [1e+18, 1e+19, 1e+20, 1e+21], "seebeck_coefficient_microvolt_per_K": {"300 K": [514, 324, 183, 78], "600 K": [576, 480, 294, 132], "900 K": [-202, 307, 350, 170]}, "seebeck_coefficient_with_scattering_by_density_of_states_microvolt_per_K": {"300 K": [403, 211, 56, 18], "600 K": [266, 340, 161, 40], "900 K": [-420, -198, 217, 78]}, "seebeck_coefficient_by_axis_microvolt_per_K": {"a": {"300 K": [536, 347, 206, 87], "600 K": [483, 504, 317, 149], "900 K": [-325, 154, 367, 188]}, "c": {"300 K": [503, 312, 168, 70], "600 K": [658, 462, 275, 115], "900 K": [629, 524, 334, 151]}}, "conductivity_over_relaxation_time_1e18_per_ohm_m_s": {"300 K": [0.037, 0.36, 3.2, 25], "600 K": [0.029, 0.26, 2.5, 20], "900 K": [0.24, 0.25, 1.9, 16]}, "conductivity_over_relaxation_time_by_axis_1e18_per_ohm_m_s": {"a": {"300 K": [0.019, 0.19, 1.9, 18], "600 K": [0.02, 0.17, 1.7, 15], "900 K": [0.31, 0.22, 1.4, 12]}, "c": {"300 K": [0.072, 0.7, 5.9, 40], "600 K": [0.046, 0.45, 4.2, 30], "900 K": [0.093, 0.32, 2.9, 23]}}, "undoped_seebeck_coefficient_microvolt_per_K": {"300 K": -534, "600 K": -331, "900 K": -259}, "undoped_seebeck_coefficient_with_scattering_by_density_of_states_microvolt_per_K": {"300 K": -678, "600 K": -561, "900 K": -419}, "undoped_seebeck_coefficient_by_axis_microvolt_per_K": {"a": {"300 K": -952, "600 K": -503, "900 K": -354}, "c": {"300 K": 1317, "600 K": 824, "900 K": 646}}, "undoped_conductivity_over_relaxation_time_1e18_per_ohm_m_s": {"300 K": 1e-05, "600 K": 0.017, "900 K": 0.27}, "undoped_conductivity_over_relaxation_time_by_axis_1e18_per_ohm_m_s": {"a": {"300 K": 1.2e-05, "600 K": 0.022, "900 K": 0.36}, "c": {"300 K": 5.6e-06, "600 K": 0.0066, "900 K": 0.076}}, "undoped_carriers_of_each_sign_per_cm3": {"300 K": 77000000000000.0, "600 K": 1.5e+17, "900 K": 2.6e+18}, "fermi_level_below_the_valence_band_top_eV": {"300 K": [-0.08, -0.02, 0.06, 0.18], "600 K": [-0.25, -0.13, 0.0, 0.15], "900 K": [-0.37, -0.28, -0.1, 0.1]}, "conductivity_mass_in_electron_masses": {"300 K": [0.76, 0.78, 0.88, 1.1], "600 K": [1.1, 1.1, 1.1, 1.4], "900 K": [1.5, 1.5, 1.5, 1.8]}, "seebeck_mass_in_electron_masses": {"300 K": [1.2, 1.2, 1.8, 2.7], "600 K": [2.1, 2.1, 2.2, 2.5], "900 K": [2.4, 2.4, 2.4, 2.5]}, "highest_power_factor_over_relaxation_time_1e10_W_per_m_K2_s": {"300 K": 17, "600 K": 36, "900 K": 45}, "doping_at_that_power_factor_per_cm3": {"300 K": 5e+20, "600 K": 7e+20, "900 K": 9e+20}, "seebeck_coefficient_at_that_power_factor_microvolt_per_K": {"300 K": 108, "600 K": 157, "900 K": 179}, "gap_of_these_bands_eV": 0.65}, "ground_state": {"method": "r²SCAN+rVV10", "program": "dft", "energy_above_hull_meV_per_atom": 0, "magnetic_order": "none"}, "notes_on_the_results": {"notes": ["The undoped crystal's own electrons and holes change the coefficient by 10 μV/K or more up to 10¹⁸ per cm³ at 600 K and up to 10¹⁹ at 900 K, and the second set's often at heavier doping and lower temperature too. Those values, of which some even have their sign reversed, hang on the gap, and on giving electrons and holes the same relaxation time. r²SCAN usually makes a gap too narrow. HSE06 gives these bands a gap of 1.03 eV.", "The bands have a gap of 0.65 eV, against a gap of 0.74 eV without spin–orbit coupling.", "Within 0.3 eV of their top, the valence bands have maxima at Γ (one valley), at Γ (one valley, 0.08 eV lower), at the zone-boundary point k = (0.5, 0.5, 0) (2 valleys, 0.09 eV lower) and at a point near k = (0.29, 0, 1) (4 valleys, 0.23 eV lower). Here k is in the reciprocal axes of the conventional cell. Valleys with a barrier of under 15 meV between them count as one. Where two bands cross, the interpolation can make the crossing look like a valley.", "The sums count the calculated bands' states within 1.2 eV of the band edges, with BoltzTraP2's limit on the Fermi function's argument (fd._FD_XMAX) set to 60. For the second set, our script finds the mean squared velocity at each energy in bins of 0.005 meV, on up to eight randomly shifted k-meshes.", "BoltzTraP2 interpolated the bands from 329 k-points that symmetry leaves distinct, and misses further points near the edges by about 1 meV. The crystal's lattice planes lie up to 8.2 Å apart, so each k-point near a band edge was put on a line of 12 across the zone, at right angles to those planes. As a check, the sums were repeated with lines of half as many, and with a Fourier series that is smoother from one line to the next, each time with other random shifts. That changes the given tables of Seebeck coefficients and conductivities by 4% or less, with a coefficient's size taken as at least 86 μV/K and at most 500.", "The remaining notes are on the crystal's structure and ground state.", "At its size, the gap in r²SCAN+rVV10 is typically 20 to 40% too narrow, by our tests, and can be under half the real one."]}, "run_times": {"this_property": ["r²SCAN single point, 2 runs (7 atoms): 5 s (75 k-points) and 6 s (243 k-points) on 4 vCPUs (AMD EPYC).", "r²SCAN single point with band energies, 2 runs (7 atoms, 147 k-points): 5 s (bands at 7 k-points) and 9 s (bands at 65 k-points) on 4 vCPUs (AMD EPYC).", "r²SCAN+SOC single point with band energies, 3 runs (7 atoms, 100 k-points): from 10 s (bands at 30 k-points) to 17 s (bands at 104 k-points) on 16 vCPUs (AMD EPYC), summing to 40 s.", "r²SCAN+SOC single point with band energies (7 atoms, 100 k-points, bands at 177 k-points): 5.1 min on 4 vCPUs (Intel Xeon).", "BoltzTraP2, band interpolation and Boltzmann transport, 3 runs (7 atoms, 8 bands): from 8 s (329 irreducible k-points) to 13 s (209 irreducible k-points) on 4 vCPUs (AMD EPYC), summing to 29 s.", "BoltzTraP2, band interpolation and search for valleys (7 atoms, 8 bands, 158 irreducible k-points): 2 s on 4 vCPUs (AMD EPYC).", "Together these used 35 vCPU-minutes."]}}